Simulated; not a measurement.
{"formula": "Zr2N2Se", "space_group": "P6_3/mmc", "property": "point defect", "of": {"defect": "Al on Zr's site"}, "method": {"name": "DD-RSH-CAM supercell at one k-point, with the atoms held where r²SCAN left them after a search in PBEsol, and corrected for its size", "program": "VASP 6.6.1, with our DFT code for the band gap and the permittivities, and pydefect 0.10.1 for the correction", "known_error": "Four deep acceptors' levels were 0.4 to 1.2 eV deeper than measured."}, "notes": ["Charges from +1 to −1 were calculated, in a supercell of 70 atoms whose images lie 9.7 Å apart. There, at one mean-value k-point, away from Γ, VASP relaxed nine defect structures with PBEsol, and then, with r²SCAN, the best at each charge that the defect held. A relaxation stops, often at its first step in the second functional, once it is predicted to gain under 4 meV more in the first or 8 meV in the second, and that gain is counted. One that runs out of steps may have up to 50 meV left. The size correction (after Kumagai and Oba) uses a static permittivity of 21 to 28 by axis.", "Only the nearest neighbours are listed, so longer bonds may be left out.", "A shallow level's depth isn't the hybrid's own, since the model takes its mass and permittivity from the study in r²SCAN."], "caution": "The crystal's structure or ground state is in some doubt; see the notes after the results.", "structure": {"cell": {"a": 3.653, "c": 13.259}, "sites": [["Zr", "4f", "1/3", "2/3", 0.0982], ["N", "4f", "1/3", "2/3", 0.5658], ["Se", "2b", 0, 0, 0.25]], "relaxed_in": "r²SCAN", "starting_structure": "a calculated one from the Materials Project"}, "values": {"host_band_gap_eV": 1.2, "stable_charges": [0, -1], "transition_levels": [{"charges": "0/-1", "above_valence_band_eV": 0.01, "below_conduction_band_eV": 1.19, "kind": "shallow acceptor"}]}, "ground_state": {"method": "r²SCAN", "program": "our DFT code", "energy_above_hull_meV_per_atom": 0, "magnetic_order": "none"}, "notes_on_the_results": {"notes": ["VASP then ran DD-RSH-CAM on two of the defect's structures and on the perfect cell, with the atoms held. Those are the states that were stable in r²SCAN or might become so, and the hybrid hasn't tested any other charge. The valence-band top is the perfect cell's highest level, moved by r²SCAN's step from its k-point to the true top, and the gap of 1.2 eV is DD-RSH-CAM's by our DFT code. DD-RSH-CAM's share of exact exchange falls from 100% at short range to 11% at long range, which is the inverse of the crystal's electronic permittivity, and is half way between at 0.3 Å. Where a band edge is made of d levels whose shell isn't full, DD-RSH-CAM's gap can be far too wide: by 1 to 3 eV in the monoxides from MnO to NiO (Liu et al., 2020, J. Phys.: Condens. Matter 32, 015502). In our tests it is 0.7 eV too wide in TiO₂, whose shell is empty, and in LiCoO₂, whose cobalt has no moment, it is 6.5 eV where HSE06 gives 4.2.", "As the Fermi level rises through the gap, the defect's charge goes from 0 to −1. (0/−1) is shallow: no deeper state of its hole was found, and a hydrogen-like model with a calculated band mass of 0.47 free-electron masses binds it by roughly 0.012 eV. No positive state was found to be stable in the gap.", "Counting from the valence-band top, the study from r²SCAN's energies, in HSE06's gap of 1.2 eV, has (0/−1) shallow, about 0.012 eV from the valence-band top by a hydrogen-like model.", "At a charge of −1, it has 4 N at 1.94 to 1.97 Å, where Zr had 4 N at 2.16 Å and 3 Se at 2.92 Å (of which 3 Se are now 3.25 Å away), and lies 0.4 Å off the site.", "The remaining notes are on the crystal's structure and ground state.", "Learned potentials relaxed some other structures of this formula and put them higher, and DFT didn't calculate them, so one may still be lower.", "At its size, the gap in r²SCAN is typically 20 to 40% too narrow, by our tests, and can be under half the real one."]}, "run_times": {"this_property": ["Our DFT code, r²SCAN DFPT permittivity and Born charges with their ground state (10 atoms, 128 k-points, further k-points of its own for the field's response): 12 s on 16 vCPUs (AMD EPYC).", "Our DFT code, RPA@r²SCAN dielectric matrix at one q-point with its ground state (10 atoms, 9 k-points, 639 empty bands, 150 eV screening cutoff): 12 s on 16 vCPUs (Intel Xeon).", "Our DFT code, DD-RSH-CAM single point (10 atoms, 128 k-points): 52 s on 16 vCPUs (Intel Xeon).", "Our DFT code, DD-RSH-CAM's screened stand-in single point with band energies (10 atoms, 128 k-points, bands at 1 k-point): 1.7 min on 16 vCPUs (Intel Xeon).", "Our DFT code, r²SCAN single point (10 atoms, 98 k-points): 6 s on 4 vCPUs (Intel Xeon Platinum 8488C).", "Our DFT code, HSE06 single point with band energies (10 atoms, 128 k-points, bands at 1 k-point): 42 s on 16 vCPUs (Intel Xeon).", "Our DFT code, r²SCAN single point with band energies (10 atoms, 192 k-points, bands at 4 k-points): 6 s on 4 vCPUs (Intel Xeon).", "Our DFT code, r²SCAN DFPT Γ-point phonons, permittivity and Born charges with their ground state (10 atoms, 128 k-points, further k-points of its own for the field's response): 19 s on 16 vCPUs (AMD EPYC).", "pydefect, finite-size charge corrections, 10 runs: 2 to 3 s each on 4 vCPUs (AMD EPYC), summing to 24 s.", "Its runs, timed or not, include those on the perfect crystal, and the semilocal search for the defect's structures."]}}